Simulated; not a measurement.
{"formula": "NaBH4", "space_group": "P4_2/nmc", "property": "the elastic constants, and the bulk, shear and Young's moduli", "method": {"name": "small strains, starting from the crystal as relaxed in PBE", "program": "our DFT code", "run_in": "PBE", "as_run": ["Our DFT code strained the relaxed crystal, in PBE."], "by_quantity": ["elastic constant C₁₁, elastic constant C₁₂, elastic constant C₁₃, elastic constant C₃₃, elastic constant C₄₄, elastic constant C₆₆: PBE; in the model cell's axes, which needn't be the real crystal's"], "in_general": "The cell is strained slightly along each independent direction, its atoms are relaxed, and the elastic constants are read from the stresses, in the ground state's own method and magnetic order. The moduli are Hill's means for a dense polycrystal at 0 K. They say how a perfect crystal gives at first, and nothing of when it yields or breaks. Our DFT code, VASP or ABINIT gives the forces and stresses, and our own scripts fit the constants to them. Outside our DFT code they also relax the atoms, and they correct VASP's stress for its cutoff.", "caveats": ["At room temperature it is cubic, with its BH₄ ions oriented at random. This is the ordered tetragonal form that it takes when cold."]}, "notes": ["Our DFT code strained the relaxed crystal, in PBE."], "values": {"bulk_modulus_in_GPa": 19, "shear_modulus_in_GPa": 10, "Young's_modulus_in_GPa": 25}, "structure": {"origin_choice": 2, "cell": {"a": 4.36, "c": 5.892}, "sites": [["Na", "2a", 0.75, 0.25, 0.75], ["B", "2b", 0.75, 0.25, 0.25], ["H", "8g", 0.25, 0.5196, 0.6308]], "relaxed_in": "PBE", "starting_structure": "a calculated one from the Materials Project"}, "notes_on_the_results": {"notes": ["Elastic constants in GPa (atoms relaxed under strains of about 1%, x along a and y in the plane of a and b): C₁₁ = 36.0, C₁₂ = 6.4, C₁₃ = 12.3, C₃₃ = 38.7, C₄₄ = 9.2, C₆₆ = 5.7.", "A polycrystal, by Hill's mean: bulk modulus 19.1 GPa, shear modulus 9.6 GPa, Young's modulus 24.8 GPa, Poisson's ratio 0.28."]}, "run_times": {"this_calculation": ["Our DFT code, PBE relaxation in a fixed cell for the elastic constants, 5 runs (12 atoms, 150 k-points): from 4 s (1 step) to 10 s (5 steps) on 4 vCPUs (AMD EPYC), summing to 41 s."]}}